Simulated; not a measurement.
{"formula": "Rb2PtSe2", "space_group": "Immm", "property": "band gap under pressure", "method": {"name": "r²SCAN+rVV10, from cells of slightly less and more volume with the shape and atoms relaxed, at 0 K", "program": "dft", "known_error": "In our tests of r²SCAN on nine mostly stiff crystals without moments, the gap's dE/d ln V was on average 1.0 eV from the measured one and its dE/dP 7 meV per GPa, though a soft crystal's error per GPa can be many times that."}, "notes": ["The slopes leave out spin–orbit coupling, which can change them.", "The remaining notes are on the crystal's structure and ground state.", "The gap in r²SCAN+rVV10 is typically 20 to 30% too narrow, by our tests."], "caution": "Some of these results are doubtful; see the notes after them.", "structure": {"cell": {"a": 3.78, "b": 7.55, "c": 10.059}, "sites": [["Rb", "4i", 0, 0, 0.3031], ["Pt", "2b", 0, 0.5, 0.5], ["Se", "4g", 0, 0.215, 0]], "relaxed_in": "r²SCAN+rVV10", "starting_structure": "a calculated one from the Materials Project"}, "values": {"gap_slope_with_pressure_meV_per_GPa": 9.5, "gap_slope_with_log_volume_eV": -0.31, "least_direct_gap_slope_with_log_volume_eV": -1.35, "hydrostatic_bulk_modulus_GPa": 33.1}, "ground_state": {"method": "r²SCAN+rVV10", "program": "dft", "energy_above_hull_meV_per_atom": 0, "band_gap_eV": 1.26, "band_gap_with_spin_orbit_eV": 1.24, "magnetic_order": "none"}, "notes_on_the_results": {"notes": ["With 2% less and more volume (steps of 0.02 in ln V), and the shape and atoms relaxed, the pressure changes by +0.70 and −0.62 GPa, which is a bulk modulus of 33.1 GPa. Each 1% of volume changes a by 0.14%, b by 0.46% and c by 0.40%.", "The r²SCAN+rVV10 gap changes by +6 meV when squeezed and by −6 meV when stretched, so dE/d ln V is −0.31 eV and dE/dP is 9.5 meV per GPa.", "The least direct gap changes by +28 meV when squeezed and by −26 meV when stretched, so its dE/d ln V is −1.35 eV and its dE/dP is 40.9 meV per GPa.", "A slope of under 1 eV in the volume is within the method's error, so even its sign is unsure.", "The remaining notes are on the crystal's structure and ground state.", "Learned potentials relaxed some other structures of this formula and put them higher, and DFT didn't calculate them, so one may still be lower."]}, "run_times": {"this_property": ["r²SCAN+rVV10 relaxation in a fixed cell, 6 runs (5 atoms, 288 k-points): from 5 s (1 step) to 10 s (4 steps) on 16 vCPUs (AMD EPYC), summing to 48 s.", "r²SCAN+rVV10 single point with band energies, 3 runs (5 atoms, 72 k-points, bands at 61 k-points): 8 to 9 s each on 4 vCPUs (AMD EPYC), summing to 26 s.", "Together these used 15 vCPU-minutes."]}}